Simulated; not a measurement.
{"step": "H2O* + I* → HI* + OH*", "face": "Mo₃Si(110)", "about": "Part of a network of reactions for the thermal atomic layer deposition of Mo3Si on itself. The slab was cut from the crystal at rev-vdW-DF2's lattice (a = 4.891 Å), and is 6.7 Å thick, with its lowest 44% of atoms held and Si outermost. In rev-vdW-DF2 it had the lowest surface energy of 15 endings of 5 low-index faces that aren't polar, each in its smallest cell, at chemical potentials midway between those of the film's equilibria with its two neighbouring solids. In rev-vdW-DF2's tests of this slab with Cl, CO and an adatom, a finer k-mesh than the energies' moved an energy of adsorption by up to 0.008 eV (0.5%), a wider cell (where the site was the same) by 0.005 eV (0.3%), and more held layers by 0.05 eV (3.1%), where the percentages are of those energies' mean size.", "method": "Plane-wave PAW DFT in our DFT code. rev-vdW-DF2 made the structures and vibrations, from starts that learned potentials proposed, and r²SCAN+rVV10, optB88-vdW and RPBE are single points on those structures. optB88-vdW is close kin to rev-vdW-DF2, so their agreement shows little, and RPBE has no dispersion, so it binds large fragments too weakly. A star marks what is adsorbed. Each fragment is alone in its cell on a clean face, where a film that grows is crowded and rough. Energies are electronic, with no zero-point energy unless they say so. The slab is Mo48Si24, with its lowest 32 atoms held, in a cell of 1.35 nm² by 22.5 Å, with a dipole correction. Its k-mesh is 2×2 shifted for structures and 3×3 shifted for energies, which are extrapolated from a Gaussian smearing of 0.2 eV. Each energy had a search for lower electronic states. rev-vdW-DF2's also tested for a magnet, and the other methods have spin only where it found one. Wavenumbers are with the slab held still, so by the reduced mass the stretch of a bond to one of its atoms is too low, by up to about half where that atom is much the lighter. Reactants and products are each at their lowest found, and apart, from runs that aren't among those timed here. Atoms count as bonded within 1.22 times the sum of their covalent radii plus 0.1 Å, and hollows of different stacking aren't told apart.", "search": "The learned potential PET-MAD began 18 scans and 40 guesses with the bonds half made, and refined the lowest, which it also tried at 24 other places. Another learned potential climbed from 32 copies of the lowest tops. DFT tried 3 of the lowest paths, and a lower one may exist. Moves between sites and conformers are taken to be faster than the step. One calculator jumped between all these structures, which is the likely cause of any warning on its trajectory's energy.", "known_errors": ["Against 15 barriers of small molecules on Ru, Rh, Ir and NiAl, derived from measurements (three are those of functionals that match molecular beams, one of them RPBE), the mean absolute error was 0.41 eV (46% of the mean size) in rev-vdW-DF2, 0.50 (55%) in r²SCAN+rVV10, 0.35 (39%) in optB88-vdW and 0.16 (18%) in RPBE. On average rev-vdW-DF2 put the 7 from the gas 0.56 eV (77%) too low, the 5 splittings on the surface 0.29 eV (31%) too low and the 3 recombinations 0.28 eV (22%) too high. In rev-vdW-DF2, 29 differences between them of over 0.2 eV (0.87 on average) were 58% off, and 86% had the right sign. So rev-vdW-DF2 missed our pass mark (0.2 eV and 25%, with differences under 50% off and 85% right in sign). RPBE met it. Trends between faces are barely tested. No measured case had a halogen, a precursor or a large ligand, or was on Mo or a silicide.", "A random 162 steps were searched again on PET-MAD alone, about three times as hard and from another seed. In rev-vdW-DF2 its top was over 0.1 eV lower (about 14% of a typical barrier) in 24, and that much higher in 11. Only 10 of the lower ones were converged saddles that lead to the products, and those were at most 0.5 eV lower.", "As a test of the program alone, VASP made r²SCAN+rVV10 single points on the same structures for 1099 steps of smaller fragments without spin. Its barriers differed from our DFT code's by a mean 0.004 eV (0.6% of their mean size), and by at most 0.03."], "outcome": "The top is a saddle that was converged on DFT's forces, with a negative curvature along its mode. DFT relaxations from its two sides gave the structures before and after it. Those could stop at 0.05 eV/Å, so either may be a shelf and no true minimum.", "top_above_the_reactants_eV": {"rev-vdW-DF2": 0.8, "r²SCAN+rVV10": 0.86, "optB88-vdW": 0.8, "RPBE": 0.91, "range": "0.11 eV, 13% of their mean size (0.06 eV without RPBE)"}, "reaction_energy_eV": {"rev-vdW-DF2": 0.7, "r²SCAN+rVV10": 0.77, "optB88-vdW": 0.67, "RPBE": 0.64, "range": "0.13 eV, 19% of their mean size (0.10 eV without RPBE)", "signs": "agree"}, "rates": {"about": "By transition-state theory, at kT/h over the highest in free energy of the top and the two sides, with no tunnelling, diffusion or count of equivalent paths. Where two fragments meet, a constant is per site, and is to be multiplied by both coverages. The adsorbate's atoms vibrate harmonically on a rigid slab, with imaginary modes and those under 50 cm⁻¹ raised to that, which understates the entropy of what is loosely bound.", "°C": [200, 300, 400], "forward": {"rev-vdW-DF2_zero_point_change_to_the_top_eV": -0.15, "rev-vdW-DF2_prefactor_over_the_top_at_300_°C_per_s": "1.7e+12", "log10_rate_constant_per_s": {"rev-vdW-DF2": [5.3, 6.5, 7.4], "r²SCAN+rVV10": [4.7, 6.0, 6.9], "optB88-vdW": [5.3, 6.5, 7.4], "RPBE": [4.1, 5.5, 6.5], "range": [1.2, 1.0, 0.9], "range_without_RPBE": [0.6, 0.5, 0.5]}}, "backward": {"rev-vdW-DF2_zero_point_change_to_the_top_eV": 0.0, "rev-vdW-DF2_prefactor_over_the_top_at_300_°C_per_s": "7.9e+11", "log10_rate_constant_per_s": {"rev-vdW-DF2": [10.9, 11.0, 11.1], "r²SCAN+rVV10": [11.0, 11.2, 11.2], "optB88-vdW": [10.6, 10.8, 10.9], "RPBE": [9.0, 9.5, 9.8], "range": [2.0, 1.7, 1.4], "range_without_RPBE": [0.4, 0.4, 0.3]}}}, "in_rev-vdW-DF2": {"apart": {"H2O*": "O to 1 Mo", "I*": "I to 1 Mo and 1 Si", "HI*": "I to 1 Mo", "OH*": "O to 1 Si"}, "along_the_path": {"before": {"eV_against_the_top_on_the_structures_mesh": -0.61, "parting_O1–H2_Å": 1.01, "forming_H2–I4_Å": 2.42, "bonded": "O to 1 Si; I to 1 Mo"}, "top": {"eV_against_the_top_on_the_structures_mesh": 0.0, "parting_O1–H2_Å": 1.65, "forming_H2–I4_Å": 1.7, "bonded": "O to 1 Mo and 1 Si; I to 1 Mo"}, "after": {"eV_against_the_top_on_the_structures_mesh": -0.07, "parting_O1–H2_Å": 3.33, "forming_H2–I4_Å": 1.66, "bonded": "O to 1 Mo and 1 Si; I to 1 Mo"}}, "at_the_top": {"bonds_to_the_slab_Å": {"O1–Si(s)": [1.8], "O1–Mo(s)": [2.52], "I4–Mo(s)": [3.04]}, "own_bonds_Å": {"O1–H3": 0.98, "H2–I4": 1.7}, "bader_charge_e": -0.68, "bader_charges_e": {"O1": -1.33, "H2": 0.14, "H3": 0.57, "I4": -0.07}, "work_function_eV": {"clean": 4.7, "with_it": 4.38}, "d_band_centre_of_the_bonded_atoms_when_clean_eV": -0.28, "largest_move_of_a_slab_atom_Å": 0.09, "wavenumbers_cm-1": "87i 41 57 68 115 426 483 538 618 837 1553 3552", "structure_Å": "O1 0.00 0.00 1.40; H2 -0.46 -1.26 2.37; H3 0.28 0.89 1.70; I4 -0.84 -2.91 2.51; Mo(s) -1.51 0.24 -0.61; Si(s) 0.95 -0.65 0.01; Mo(s) -0.63 -2.83 -0.52"}}, "run_times": ["a search for a fragment's poses with the learned potential PET-MAD (75 atoms): 124 s on 16 vCPUs (AMD EPYC).", "a search for a step's saddles with the learned potential PET-MAD (76 atoms): 2,121 s on 16 vCPUs (AMD EPYC).", "rev-vdW-DF2 search for a saddle and its ends in our DFT code, with the learned potential PET-MAD choosing the steps, 2 runs (76 atoms): 431 to 855 s each on 16 vCPUs (AMD EPYC).", "rev-vdW-DF2 relaxation of a slab in our DFT code (72 atoms): 31 s on 16 vCPUs (AMD EPYC).", "rev-vdW-DF2 single point on a slab in our DFT code, with a search for lower electronic states, 3 runs (72 to 76 atoms): 19 to 409 s each on 16 vCPUs (AMD EPYC).", "r²SCAN+rVV10 single point on a slab in our DFT code, with a search for lower electronic states, 2 runs (72 to 76 atoms): 95 to 215 s each on 16 vCPUs (AMD EPYC).", "optB88-vdW single point on a slab in our DFT code, with a search for lower electronic states, 2 runs (72 to 76 atoms): 30 to 70 s each on 16 vCPUs (AMD EPYC).", "RPBE single point on a slab in our DFT code, with a search for lower electronic states, 2 runs (72 to 76 atoms): 39 to 115 s each on 16 vCPUs (AMD EPYC, Intel Xeon).", "searches for saddles and their ends with a learned potential, and not DFT (76 atoms): 22 s on one shared H100.", "rev-vdW-DF2 force constants of an adsorbate by finite differences in our DFT code (76 atoms): 845 s on 16 vCPUs (Intel Xeon)."]}